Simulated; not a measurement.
{"title": "an adsorbed RuF taking F from the terrace, and leaving as RuF₂, on Ru(10-10) with 1 F on the cell's terrace", "sort": "a metal adatom's uptake of a ligand, and its desorption", "process": "chemical etching, by neutral molecules or atoms in a vacuum, with no ions, light or solvent", "equation": "*RuF + *F → RuF₂(g)", "notation": "A star marks an atom or group that is bound to the metal, and (g) one molecule in the gas. The adatom is written with every ligand that touches it, whether or not that also touches the terrace.", "surface": "Ru(10-10), with one Ru adatom as *RuF, and 1 further F on the terrace in each cell (1.1 per nm²). A learned potential relaxed 240 arrangements, and DFT 3 of the lowest that have just those ligands on the adatom, a further F near it and a whole terrace. The lowest that kept those ligands and the terrace in DFT is used, and another form may be lower.", "series": [{"series": "A metal's adatom takes a ligand from the terrace and desorbs (the element that it takes: F; the atoms of that element that it already has: 1; its other ligands, which are O atoms: 0; the atoms of that element on the cell's terrace: 1)", "what_changes": "the metal and its face", "here": "Ru on Ru(10-10)"}, {"series": "A metal's adatom takes a ligand from the terrace and desorbs (the metal and its face: Ru on Ru(10-10); the atoms of that element that it already has: 1; its other ligands, which are O atoms: 0; the atoms of that element on the cell's terrace: 1)", "what_changes": "the element that it takes", "here": "F"}, {"series": "A metal's adatom takes a ligand from the terrace and desorbs (the metal and its face: Ru on Ru(10-10); the element that it takes: F; its other ligands, which are O atoms: 0; the atoms of that element on the cell's terrace: 1)", "what_changes": "the atoms of that element that it already has", "here": 1}, {"series": "A metal's adatom takes a ligand from the terrace and desorbs (the metal and its face: Ru on Ru(10-10); the element that it takes: F; the atoms of that element that it already has: 1; the atoms of that element on the cell's terrace: 1)", "what_changes": "its other ligands, which are O atoms", "here": 0}, {"series": "A metal's adatom takes a ligand from the terrace and desorbs (the metal and its face: Ru on Ru(10-10); the element that it takes: F; the atoms of that element that it already has: 1; its other ligands, which are O atoms: 0)", "what_changes": "the atoms of that element on the cell's terrace", "here": 1}], "method": {"slab": "The slab was cut from the bulk crystal, with 8 atomic layers. The lowest 4 are held at the bulk's places. For this record DFT relaxed all but the 32 held atoms of the slab's 67 (Ru₆₅F₂), in a periodic cell of 10.79 by 10.07 Å at 122° (0.92 nm²) that is 25 Å high.", "dft": "Plane-wave PAW DFT, with a cutoff of 570 eV (around which the plane waves fade out), a 3×3 mesh of k-points centred on Γ, Gaussian smearing of 0.2 eV and a dipole correction. Each gas is one molecule in a box, at the same cutoff. Structures were converged on r²SCAN+rVV10's own forces, to 0.03 eV/Å unless a doubt says otherwise, by our optimiser, in which a learned potential only chooses the next point. Each energy is then a single point with a search for lower electronic states, magnetic ones included.", "search": "Paths were searched with the potential PET-MAD (PET-MAD-S 1.6, learned from r²SCAN without spin), with D3(BJ) added. From 2 choices of reacting atoms it relaxed 97 poses with the bonds half made, tried to climb from 4 of them to saddles, and drove the bonds from 10 other starts, and found 10 paths, repeats included. The choices were of these sorts: with F pulled along the terrace; with F pulled off the terrace. 4 of the lowest paths were then tried in DFT. The record gives the lowest, preferring those without side reactions. Each saddle has a negative curvature in DFT, and was followed down on both sides. A lower path, or another reaction altogether, may exist. Beside those counts, a second search from 22 new starts, with another learned potential, offered DFT two further paths. A further search with the first potential set a terrace's F down all around the group, and pulled it in from 2 places where it came to rest. That gave no path, or none that looked clearly better, for DFT to follow. The path leaves out a move of over 1 Å on the terrace. So a learned potential tried 238 hops, turns and uptakes, in search of a whole route, with any minima that the terrace's symmetry or an exchange of like atoms relates taken as one. DFT sized 1 route, by a few steps of relaxation at new minima, and across the proposed modes of new saddles.", "zero_point_terms": "They are harmonic, from the vibrations of 9 atoms at and around the reacting bonds, with all the others held.", "warnings": "The optimiser's points go through the program's interface for dynamics, which can warn of a trajectory's energy whenever the search jumps to an unrelated structure. A real change of electronic state at a given structure shows against its single point, and is then listed as a doubt."}, "known_errors": ["This sort of step hasn't been checked against measurements. In a related check of 14 measured bonds of H, O, Cl and I atoms to metals, r²SCAN+rVV10 overbound by a mean 12% (28% in the four with a halogen), where RPBE erred by 5%.", "In 25 such steps whose site and path were searched again, from other seeds and harder, the barrier moved by a mean 0.09 eV (16%). It fell by 0.1 to 0.2 eV in four, and rose by 0.1 to 0.5 eV in six. ", "Energies are electronic ones, extrapolated to no smearing, with no zero-point, thermal or entropy terms and no spin–orbit coupling. They hold for this slab and coverage, and the slab's size wasn't varied for this case.", "The adatom stands for one that a step edge, an ion or earlier etching has supplied, and the cost of making it isn't included. Real metals often etch through a thicker reacted layer, or as dimers and trimers, which weren't calculated."], "doubts": ["The leaving molecule has an open shell, for which semilocal DFT without spin–orbit coupling is less sure. That bears only on the energies to the gas.", "Some of these results are doubtful; see the notes after them."], "reacting_bonds": {"mechanism_searched": "The adatom binds one more F, which may also stay bound to the terrace. The path ends at the adsorbed RuF₂, if that has a minimum, and the desorption is then given only as an energy.", "bonds_to_form": ["Ru65–F67"], "bonds_free_to_break_or_stay": ["Ru60–F67", "Ru58–F67"]}, "outcome": "One saddle was found on the path. The step's largest rise is from the surface before the step to the products apart. The barrier counts from before a move of 2.6 Å to the path's start, whose own saddle wasn't located. At the path's end the new ligand is on 1 terrace atom.", "values": [{"quantity": "barrier", "definition": "The energy of the saddle less that of the surface before the step. The path itself starts 0.24 eV above the latter, and no saddle between those two was converged.", "eV": {"r²SCAN+rVV10": 0.56, "rev-vdW-DF2": 0.64, "RPBE": 0.7}, "agreement": "The slab's 2 methods with dispersion span 0.08 eV, or 14% of r²SCAN+rVV10's value.", "zero_point_term_to_add_eV": {"r²SCAN+rVV10": -0.02}}, {"quantity": "reverse barrier", "definition": "The energy of the saddle less that of the path's end.", "eV": {"r²SCAN+rVV10": 0.22, "rev-vdW-DF2": 0.18, "RPBE": 0.03}, "agreement": "The slab's 2 methods with dispersion span 0.04 eV, or 18% of r²SCAN+rVV10's value.", "zero_point_term_to_add_eV": {"r²SCAN+rVV10": -0.02}}, {"quantity": "largest rise", "definition": "Each method's own largest rise from one state to a later one, between the reactants and the products, among the states that it calculated. In r²SCAN+rVV10 it's from the surface before the step to the products apart.", "eV": {"r²SCAN+rVV10": 4.94, "rev-vdW-DF2": 5.42, "RPBE": 4.24}, "agreement": "The slab's 2 methods with dispersion span 0.48 eV, or 10% of r²SCAN+rVV10's value.", "zero_point_term_to_add_eV": {"r²SCAN+rVV10": -0.03}}, {"quantity": "reaction energy", "definition": "The energy of the products apart less that of the surface before the step. It's negative where the step releases energy. The surface after was relaxed from this path's end, and may not be in its lowest form.", "eV": {"r²SCAN+rVV10": 4.94, "rev-vdW-DF2": 5.42, "RPBE": 4.24}, "agreement": "The slab's 2 methods with dispersion agree on the sign, and span 0.48 eV, or 10% of r²SCAN+rVV10's value. RPBE, without dispersion, has the same sign as r²SCAN+rVV10.", "zero_point_term_to_add_eV": {"r²SCAN+rVV10": -0.03}}, {"quantity": "reaction energy before anything leaves", "definition": "The energy of the path's end less that of the surface before the step. The path's end may not be the adsorbed product's lowest form.", "eV": {"r²SCAN+rVV10": 0.34, "rev-vdW-DF2": 0.46, "RPBE": 0.66}, "zero_point_term_to_add_eV": {"r²SCAN+rVV10": 0.0}}, {"quantity": "desorption energy of what leaves", "definition": "The energy of the products apart less that of the path's end. It includes the surface's relaxation afterwards, and no barrier to it was searched for. The path's end may not be the adsorbed product's lowest form.", "eV": {"r²SCAN+rVV10": 4.6, "rev-vdW-DF2": 4.96, "RPBE": 3.58}, "agreement": "The slab's 2 methods with dispersion agree on the sign, and span 0.36 eV, or 8% of r²SCAN+rVV10's value. RPBE, without dispersion, has the same sign as r²SCAN+rVV10.", "zero_point_term_to_add_eV": {"r²SCAN+rVV10": -0.03}}], "rate_constants": {"about": "log₁₀ of rates in s⁻¹ over one saddle at one site, by harmonic transition-state theory. Each takes its method's energies, and r²SCAN+rVV10's quantum vibrations of the atoms that the zero-point terms cover, with those under 50 cm⁻¹ raised to that. The spread is that of the methods with dispersion. It isn't the whole error, since tunnelling, other paths, anharmonic motion and the other atoms' entropy are left out. None is given where a barrier is too low for the theory, or from a molecule that the method binds by under 3kT. They haven't been checked against measurements, and aren't rates of growth or etching.", "tables": [{"of": "From the surface before the step over the saddle. The products lie above this saddle, so the whole step can be far slower.", "rates": [{"celsius": 25, "log10_per_second": {"r²SCAN+rVV10": 3.4, "rev-vdW-DF2": 2.1, "RPBE": 1.1}, "spread_in_decades": 1.3}, {"celsius": 250, "log10_per_second": {"r²SCAN+rVV10": 7.4, "rev-vdW-DF2": 6.7, "RPBE": 6.1}, "spread_in_decades": 0.7}, {"celsius": 600, "log10_per_second": {"r²SCAN+rVV10": 9.6, "rev-vdW-DF2": 9.1, "RPBE": 8.8}, "spread_in_decades": 0.5}]}, {"of": "Backwards from the path's end over the saddle.", "rates": [{"celsius": 25, "log10_per_second": {"r²SCAN+rVV10": 9.5, "rev-vdW-DF2": 10.2, "RPBE": null}, "spread_in_decades": 0.7}, {"celsius": 250, "log10_per_second": {"r²SCAN+rVV10": 11.1, "rev-vdW-DF2": 11.5, "RPBE": null}, "spread_in_decades": 0.4}, {"celsius": 600, "log10_per_second": {"r²SCAN+rVV10": 11.9, "rev-vdW-DF2": 12.1, "RPBE": null}, "spread_in_decades": 0.2}]}]}, "notes": ["A separate search found no form of the adsorbed product that lies more than 0.05 eV below the path's end in r²SCAN+rVV10.", "In rev-vdW-DF2 the atoms' moments differ much from r²SCAN+rVV10's in the surface before the step, the saddle, the path's end and the surface after the step.", "RPBE's values are less sure, since the program warned of the saddle (unconfirmed state).", "In RPBE the atoms' moments differ much from r²SCAN+rVV10's in the surface before the step, the saddle, the path's end and the surface after the step."], "states": {"about": "All of these are r²SCAN+rVV10's, unless a key names another method. An atom's number is its place in the cell, and a bonded neighbour is any atom within about 1.3 times the sum of the covalent radii, which at a saddle can be a mere contact. Energies count from the surface before the step, with any arriving gas far away. An imaginary wavenumber is from DFT's curvature along a direction that the optimiser's model gave, so its size is a lower limit. Atoms' moments are Hirshfeld's. Where a molecule has no bound empty level, its LUMO is a state of its box. A d band's centre is taken from 10 eV below the Fermi level to 5 eV above. The dipole is the whole cell's, and is positive where its positive end is on top.", "in_order": [{"state": "the surface before the step", "is": "a minimum", "energy_eV": 0.0, "lengths_Å": {"Ru65–F67": 4.61, "Ru60–F67": 2.1, "Ru58–F67": 2.1}, "bonded_neighbours_Å": {"Ru58": "F67 2.10, 8 Ru at 2.62 to 2.74", "Ru60": "F67 2.10, 8 Ru at 2.61 to 2.75", "Ru65": "F66 1.85, Ru63 2.50, Ru49 2.51, Ru55 2.51, Ru62 2.52", "F67": "Ru60 2.10, Ru58 2.10"}, "bader_charges_e": {"Ru58": 0.22, "Ru60": 0.24, "Ru65": 0.43, "F67": -0.65}, "moments_muB": {"cell": 0.49, "Ru58": -0.64, "Ru60": 0.63, "Ru65": -0.33, "F67": 0.0}, "work_function_eV": 5.82, "d_band_centres_from_the_fermi_level_eV": {"Ru58": -1.74, "Ru60": -1.72, "Ru65": -1.54}, "cell's_moment_by_method_muB": {"r²SCAN+rVV10": 0.5, "rev-vdW-DF2": 0.0, "RPBE": 0.0}, "dipole_e_Å": -0.48}, {"state": "the path's start", "is": "a minimum", "energy_eV": 0.24, "lengths_Å": {"Ru65–F67": 2.92, "Ru60–F67": 2.16, "Ru58–F67": 2.1}, "other_bonds_since_the_reactants": "Ru53–Ru65, Ru60–Ru65 and Ru61–Ru65 formed, and Ru49–Ru65, Ru62–Ru65 and Ru63–Ru65 parted"}, {"state": "the saddle", "is": "a saddle", "energy_eV": 0.56, "lengths_Å": {"Ru65–F67": 2.17, "Ru60–F67": 2.82, "Ru58–F67": 2.11}, "angles_deg": {"Ru60–F67–Ru65": 59, "Ru58–F67–Ru65": 108}, "imaginary_wavenumber_per_cm": 145, "bonded_neighbours_Å": {"Ru58": "F67 2.11, 8 Ru at 2.62 to 2.72", "Ru60": "9 Ru at 2.53 to 2.70", "Ru65": "F66 1.91, F67 2.17, Ru53 2.47, Ru60 2.53, Ru61 2.60, Ru55 2.65", "F67": "Ru58 2.11, Ru65 2.17"}, "bader_charges_e": {"Ru58": 0.22, "Ru60": 0.0, "Ru65": 0.67, "F67": -0.67}, "moments_muB": {"cell": -0.29, "Ru58": 0.51, "Ru60": -0.08, "Ru65": -1.13, "F67": -0.02}, "work_function_eV": 5.49, "dipole_e_Å": -0.31, "other_bonds_since_the_reactants": "Ru53–Ru65 and Ru61–Ru65 formed, and Ru49–Ru65, Ru62–Ru65 and Ru63–Ru65 parted"}, {"state": "the path's end", "is": "a minimum", "energy_eV": 0.34, "lengths_Å": {"Ru65–F67": 2.03, "Ru60–F67": 2.65, "Ru58–F67": 2.23}, "bonded_neighbours_Å": {"Ru58": "F67 2.23, 8 Ru at 2.62 to 2.72", "Ru60": "9 Ru at 2.58 to 2.72", "Ru65": "F66 2.01, F67 2.03, Ru53 2.49, Ru61 2.56, Ru60 2.59, Ru55 2.67", "F67": "Ru65 2.03, Ru58 2.23"}, "bader_charges_e": {"Ru58": 0.16, "Ru60": 0.03, "Ru65": 0.53, "F67": -0.67}, "moments_muB": {"cell": -0.7, "Ru58": -0.54, "Ru60": 0.17, "Ru65": 0.12, "F67": -0.01}, "work_function_eV": 4.93, "dipole_e_Å": -0.03, "other_bonds_since_the_reactants": "Ru53–Ru65, Ru60–Ru65, Ru61–Ru65 and Ru61–F66 formed, and Ru49–Ru65, Ru62–Ru65 and Ru63–Ru65 parted"}, {"state": "the surface after the step", "is": "a minimum", "bonded_neighbours_Å": {"Ru58": "8 Ru at 2.60 to 2.70", "Ru60": "8 Ru at 2.60 to 2.70"}, "bader_charges_e": {"Ru58": -0.05, "Ru60": -0.05}, "moments_muB": {"cell": 0.0, "Ru58": -0.77, "Ru60": 0.77}, "work_function_eV": 4.86, "cell's_moment_by_method_muB": {"r²SCAN+rVV10": 0.0, "rev-vdW-DF2": 0.0, "RPBE": 0.0}, "dipole_e_Å": 0.01}, {"state": "the leaving gas", "is": "a molecule of RuF₂", "lengths_Å": {"Ru65–F67": 1.87}, "bonded_neighbours_Å": {"Ru65": "F67 1.87, F66 1.87", "F67": "Ru65 1.87"}, "bader_charges_e": {"Ru65": 1.27, "F67": -0.64}, "moments_muB": {"molecule": 4.0, "Ru65": 3.52, "F66": 0.24, "F67": 0.24}, "homo_lumo_gap_eV": {"r²SCAN+rVV10": 1.95}}]}, "structures": {"about": "Positions in Å of the reacting groups and the atoms that hold them, with the vacuum along +z. The minima and saddles are r²SCAN+rVV10's. The slab is periodic in its plane, so two bonded atoms may be printed a cell apart.", "the path's start": "Ru53 -1.37 5.32 13.03; Ru55 1.37 5.30 13.02; Ru58 -2.69 3.16 13.76; Ru60 -0.02 3.24 13.77; Ru61 0.01 7.43 13.70; Ru65 0.07 5.46 15.12; F66 0.18 5.56 16.97; F67 -1.40 2.95 15.40", "the saddle": "Ru53 -1.37 5.32 12.95; Ru55 1.35 5.33 13.04; Ru58 -2.68 3.19 13.78; Ru60 0.02 3.20 13.69; Ru61 -0.02 7.41 13.72; Ru65 -0.25 5.25 15.15; F66 0.72 6.32 16.41; F67 -1.92 3.94 15.60", "the path's end": "Ru53 -1.36 5.31 12.96; Ru55 1.35 5.31 13.03; Ru58 -2.69 3.20 13.76; Ru60 0.03 3.20 13.70; Ru61 -0.02 7.40 13.73; Ru65 -0.23 5.31 15.18; F66 0.95 6.86 15.69; F67 -1.67 3.94 15.60"}, "notes_on_the_results": {"doubts": ["In r²SCAN+rVV10 this slab is slightly lower with weak magnetic moments, which are probably an artefact of the functional.", "The program warned of the electronic state or energy of the surface before the step (unconfirmed state).", "The program warned of the electronic state or energy of the saddle (changed order)."]}, "run_times": ["search for an adatom's site with the learned potential PET-MAD and D3(BJ), 2 runs (67 atoms): 460 to 537 s each on 16 vCPUs (AMD EPYC, Intel Xeon).", "r²SCAN+rVV10 relaxation, with the learned potential PET-MAD choosing the steps, 12 runs (64 to 67 atoms): 195 to 6,511 s each on 16 vCPUs (AMD EPYC, AMD EPYC 9755, Intel Xeon, Intel Xeon Platinum 8375C).", "r²SCAN+rVV10 single point, with a search for lower electronic states, 14 runs (64 to 67 atoms): 2,172 to 7,404 s each on 16 vCPUs (AMD EPYC, AMD EPYC 9755, Intel Xeon, Intel Xeon 6975P-C).", "r²SCAN+rVV10 relaxations of a molecule in the DFT code, from several shapes and spins (3 atoms): 2,332 s on 8 vCPUs (Intel Xeon).", "search for the step's paths with the learned potential PET-MAD and D3(BJ) (67 atoms): 1,579 s on 16 vCPUs (AMD EPYC).", "starts for a second search with the learned potential PET-MAD and D3(BJ) (67 atoms): 245 s on 8 vCPUs (Intel Xeon).", "searches for saddles and their ends with a learned potential, and not DFT, 6 runs (67 atoms): 20 to 49 s each on one shared H100.", "single points on a second search's paths with the learned potential PET-MAD and D3(BJ) (67 atoms): 44 s on 4 vCPUs (Intel Xeon).", "r²SCAN+rVV10 search for saddles and their ends in the DFT code, with the learned potential PET-MAD choosing the steps (67 atoms): 54,482 s on 16 vCPUs (AMD EPYC 9755).", "r²SCAN+rVV10 relaxation of a molecule in the DFT code, with the learned potential PET-MAD choosing the steps, 2 runs (3 atoms): 42 to 66 s each on 8 vCPUs (AMD EPYC, AMD EPYC 9755).", "r²SCAN+rVV10 single point of a molecule in the DFT code, with a search for lower electronic states, 2 runs (3 atoms): 30 to 39 s each on 8 vCPUs (AMD EPYC, AMD EPYC 9755).", "rev-vdW-DF2 single point of a molecule in the DFT code, with a search for lower electronic states (3 atoms): 47 s on 8 vCPUs (AMD EPYC 9755).", "RPBE single point of a molecule in the DFT code, with a search for lower electronic states (3 atoms): 14 s on 8 vCPUs (AMD EPYC 9755).", "rev-vdW-DF2 single point, with a search for lower electronic states, 2 runs (67 atoms): 620 to 631 s each on 16 vCPUs (AMD EPYC 9755).", "RPBE single point, with a search for lower electronic states, 2 runs (67 atoms): 581 to 680 s each on 16 vCPUs (AMD EPYC 9755, Intel Xeon 6975P-C).", "rev-vdW-DF2 single points on 3 structures in the DFT code, with a search for lower electronic states (67 atoms): 2,773 s on 16 vCPUs (AMD EPYC 9755).", "RPBE single points on 3 structures in the DFT code, with a search for lower electronic states (67 atoms): 2,803 s on 16 vCPUs (AMD EPYC 9755).", "r²SCAN+rVV10 force constants by finite differences in the DFT code, 4 runs (64 to 67 atoms): 5,906 to 8,300 s each on 16 vCPUs (AMD EPYC 9755, Intel Xeon 6975P-C).", "r²SCAN+rVV10 force constants by finite differences in the DFT code (3 atoms): 285 s on 8 vCPUs (AMD EPYC 9755).", "search for paths from an adatom's other sides with the learned potential PET-MAD and D3(BJ) (67 atoms): 574 s on 16 vCPUs (AMD EPYC 9755).", "relaxations with a learned potential, and not DFT (67 atoms): 1 s on one shared H100.", "r²SCAN+rVV10 rough relaxation of a proposed saddle across its mode in the DFT code, with the learned potential PET-MAD choosing the steps, 2 runs (67 atoms): 1,647 to 1,759 s each on 16 vCPUs (AMD EPYC 9755).", "r²SCAN+rVV10 rough relaxation of a proposed minimum in the DFT code, with the learned potential PET-MAD choosing the steps (67 atoms): 2,009 s on 16 vCPUs (AMD EPYC 9755)."]}